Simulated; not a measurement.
{"formula": "CaRh4B4", "space_group": "P4_2/n", "property": "optical response and colour of a metal", "method": {"name": "r²SCAN", "program": "dft", "known_error": "In our tests on 21 metals, its reflectance near 633 nm missed the measured one by 4 percentage points in the median, but by 19 to 28 in copper, TiN and AuAl₂, and in an earlier test by 38 in VN."}, "notes": ["The spectrum is that of independent particles, without local fields or spin–orbit coupling. The free electrons' damping isn't calculated, but taken as 0.1 eV. The transitions between bands are smeared by 0.1 eV, and their lifetimes, which would smooth peaks and dips, are left out.", "A reflectance is a flat surface's at normal incidence, and the colour is that of its mirror reflection in daylight. They and ε are means over polarisations. The film is free-standing and has that mean ε, and the sunlight is AM1.5G. The sphere is far smaller than the wavelength, and a value for a range is a mean over photon energy.", "The lowest plasmon is taken as the first energy at which ε₁ rises through zero with an ε₂ under 2, or under 5 if that zero is sharp. The strongest peak of energy loss can lie far higher. Over 8 eV ε₁ often grazes zero, so the plasmon can be many eV wide, and another zero could have counted. Its energy hasn't been tested against measurement."], "values": {"unscreened_plasma_energy_of_free_electrons_eV": 3.14, "least_unscreened_plasma_energy_over_polarisations_eV": 1.91, "polarisation_of_plasmon_and_onset": "along c", "lowest_plasmon_eV": 20.21, "interband_onset_eV": null, "reflectance_percent": {"450 nm": 49, "550 nm": 49, "633 nm": 49, "650 nm": 49}, "permittivity_at_633_nm": {"ε1": 8.6, "ε2": 20}, "interband_ε2": {"0.5 eV": 15, "0.75 eV": 12, "1 eV": 21, "1.25 eV": 21, "1.5 eV": 20, "2 eV": 20, "3 eV": 14, "5 eV": 8.0}, "colour_CIELAB": {"L*": 75, "a*": 0, "b*": 1, "C*": 1}, "sunlight_absorbed_by_an_opaque_piece_percent": 50, "daylight_through_a_10_nm_film_percent": 23, "width_of_hyperbolic_range_eV": 0.09, "absorption_of_a_small_sphere_in_water_um2_per_um3": {"400 to 700 nm": 13, "700 to 1350 nm": 4.5}, "mean_interband_ε2_from_800_to_2500_nm": 17}, "structure": {"origin_choice": 2, "cell": {"a": 7.433, "c": 4.03}, "sites": [["Ca", "2a", 0.25, 0.25, 0.25], ["Rh", "8g", 0.1007, 0.6352, 0.1401], ["B", "8g", 0.0429, 0.9128, 0.1414]], "relaxed_in": "r²SCAN", "starting_structure": "a calculated one from the Alexandria database"}, "ground_state": {"method": "r²SCAN", "program": "dft", "energy_above_hull_meV_per_atom": 11, "magnetic_order": "none"}, "notes_on_the_results": {"notes": ["The free electrons' plasma energy is 3.14 eV (1.9 across c and 4.7 along c). The plasmon is given for light polarised along c, where the crystal conducts best. That polarisation's ε₁ first rises through zero at 0.85 eV, but with an ε₂ of 20 that is too damped to count as a plasmon. The lowest zero that is sharp, or has little loss, is the plasmon at 20.21 eV.", "Up to 8 eV, the mean ε₂ of the transitions between bands has a local peak of 22 at 1.2 eV. For light polarised along c, the ε₂ of the transitions between bands is already over 1 at 0.3 eV, the lowest energy that is looked at, so no onset is given. A clear window, in which it stays under 1 just above the plasmon, is looked for only where the plasmon lies under 5 eV.", "At 633 nm, depending on the polarisation, it reflects 51% across c and 46% along c, a contrast of 5 points.", "The absorption of a small sphere of it in water has no strong, clear peak between 0.5 and 5 eV, but rises to 54 μm² per μm³ by 5 eV. The sphere's plasmon needs ε₁ near −3.5 and a small ε₂.", "From 0.64 eV to 0.73 eV the crystal is hyperbolic: ε₁ is negative for one polarisation and positive for another, and in both larger in size than ε₂. The loss matters least at 0.71 eV, where ε is 16 + 13i across c and −20 + 16i along c. Its lower end is set by the positive ε₁, and just beyond it ε is 13 + 13i across c. Its upper end is set by the negative ε₁, and just beyond it ε is −14 + 16i along c."]}, "run_times": {"this_property": ["r²SCAN single point with independent-particle optics (18 atoms, 252 k-points, 63-point k-mesh for the optics, 213 bands, k·p interpolation between the k-points): 1.7 min on 4 vCPUs (AMD EPYC)."]}}